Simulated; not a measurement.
{"formula": "LaIrO3", "space_group": "Pnma", "property": "band gap under pressure", "method": {"name": "r²SCAN, from cells of slightly less and more volume with the shape and atoms relaxed, at 0 K", "program": "dft", "known_error": "In our tests of r²SCAN on nine mostly stiff crystals without moments, the gap's dE/d ln V was on average 1.0 eV from the measured one and its dE/dP 7 meV per GPa, though a soft crystal's error per GPa can be many times that."}, "notes": ["The slopes leave out spin–orbit coupling, which can change them.", "The remaining notes are on the crystal's structure and ground state.", "In our tests on compounds of Rh, Ir, Pd, Pt or Au with oxygen or a halogen, the gap in r²SCAN was typically 30 to 50% narrower than HSE06's, which may itself be too wide."], "values": {"gap_slope_with_pressure_meV_per_GPa": 10.4, "gap_slope_with_log_volume_eV": -2.08, "least_direct_gap_slope_with_log_volume_eV": -2.08, "hydrostatic_bulk_modulus_GPa": 200}, "structure": {"cell": {"a": 5.897, "b": 7.928, "c": 5.446}, "sites": [["La", "4c", 0.0715, 0.25, 0.4775], ["Ir", "4a", 0, 0, 0], ["O", "4c", 0.4703, 0.25, 0.6044], ["O", "8d", 0.1978, 0.5509, 0.6866]], "relaxed_in": "r²SCAN", "starting_structure": "a calculated one from the Alexandria database"}, "ground_state": {"method": "r²SCAN", "program": "dft", "energy_above_hull_meV_per_atom": 75, "band_gap_eV": 1.1, "band_gap_with_spin_orbit_eV": 1.02, "magnetic_order": "none"}, "notes_on_the_results": {"notes": ["With 2% less and more volume (steps of 0.02 in ln V), and the shape and atoms relaxed, the pressure changes by +4.18 and −3.84 GPa, which is a bulk modulus of 200 GPa. Each 1% of volume changes a by 0.20%, b by 0.29% and c by 0.51%.", "The r²SCAN gap changes by +43 meV when squeezed and by −40 meV when stretched, so dE/d ln V is −2.08 eV and dE/dP is 10.4 meV per GPa.", "The gap stays direct, so the least direct gap has nearly the same slope."]}, "run_times": {"this_property": ["r²SCAN relaxation in a fixed cell, 6 runs (20 atoms, 150 k-points): from 13 s to 33 s (both of those: 2 steps) on 16 vCPUs, summing to 2.0 min.", "r²SCAN single point with band energies, 3 runs (20 atoms, 36 k-points): from 7 s (bands at 44 k-points) to 17 s (bands at 47 k-points) on 16 vCPUs (AMD EPYC), summing to 34 s.", "Together these used 42 vCPU-minutes."]}}